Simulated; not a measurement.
{"formula": "Au2Si", "space_group": "C2/m", "property": "band gap", "method": {"name": "HSE06, without phonons or spin–orbit coupling", "program": "dft", "known_error": "In our tests HSE06 closed several narrow gaps, of up to 0.3 eV, and an optical one of 0.75 eV. A zero can also be false where the real crystal has a lower symmetry."}, "structure": {"cell": {"a": 11.643, "b": 3.221, "c": 6.241, "beta": 113.93}, "sites": [["Au", "4i", 0.0311, 0, 0.2681], ["Au", "4i", 0.2557, 0, 0.7001], ["Si", "4i", 0.3573, 0, 0.1361]], "relaxed_in": "r²SCAN", "starting_structure": "a calculated one from the Alexandria database"}, "values": {"band_gap_eV": 0.0, "band_gap_with_spin_orbit_eV": null}, "ground_state": {"method": "r²SCAN", "program": "dft", "energy_above_hull_meV_per_atom": 72, "band_gap_eV": 0.0, "band_gap_with_spin_orbit_eV": 0.0, "magnetic_order": "none"}, "notes_on_the_results": {"notes": ["HSE06 with spin–orbit coupling wasn't run, since so plain a metal would have no gap with it either.", "The remaining notes are on the crystal's structure and ground state.", "Another structure of this formula, one from OQMD in space group Pna2_1, lies 56 meV per atom below the crystal."]}, "run_times": {"this_property": ["HSE06 single point with band energies (6 atoms, 144 k-points, bands at 8 k-points): 21 s on 16 vCPUs (Intel Xeon)."]}}